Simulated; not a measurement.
{"formula": "Mg2CoSi2", "space_group": "C2/m", "property": "relaxed structure and formation energy", "method": {"name": "r²SCAN", "program": "dft", "known_error": "On alloys and other crystals with few anions or none in our tests, it missed measured formation enthalpies by 0.05 eV per atom and volumes by 1.5% on average. Its competing phases and elements may have used any of our builds. Put on one zero, their energies agreed within 0.13 meV per atom in nine of ten, but about one magnetic run in fifty ended in another state."}, "notes": ["A learned potential took the relaxation's first steps, and DFT finished it. No distortion of lower symmetry was looked for, except any that an order of spins or orbitals brings, so the crystal may be unstable against one.", "The hull is built from a list of measured and predicted phases of these elements, in the same method. Most of those were relaxed by a learned potential and then loosely by DFT, which in a few left the potential's cell as it was.", "In our tests the cohesive energies of 22 transition metals missed by 0.4 eV per atom on average, and a compound carries its elements' errors in proportion.", "The states at the Fermi level are averaged over about 0.1 eV.", "A label such as Mg1 counts that element's sites, in the structure's order.", "The formation energy is relative to hcp Mg, ferromagnetic fcc Co (lower in r²SCAN than its usual form) and diamond Si.", "Our list of phases has no other structure of this formula, so none was compared.", "r²SCAN puts the magnetic metals Cr, Fe and Co too low in energy beside many of their compounds, so one that has been made can seem unstable, most of all where that element is among its competing phases. In our tests, the formation energies of CoSb, Co₂P, Zr₂Co, HfCo₂, FeGe, FeSi and Cr₃Si lay about 0.1 to 0.2 eV per atom above measured ones, but those of Pt's alloys with Cr or Fe (CrPt₃, FePt, FePt₃ and Fe₃Pt) lay about as far below."], "structure": {"cell": {"a": 9.628, "b": 3.959, "c": 9.311, "beta": 118.92}, "sites": [["Mg", "4i", 0.0027, 0, 0.1734], ["Mg", "4i", 0.1931, 0, 0.6048], ["Co", "4i", 0.2728, 0, 0.1269], ["Si", "4i", 0.355, 0, 0.9388], ["Si", "4i", 0.4973, 0, 0.6262]], "relaxed_in": "r²SCAN", "before_relaxation": {"source": "a calculated one from the Alexandria database", "space_group": "C2/m", "cell": {"a": 9.663, "b": 3.985, "c": 9.37, "beta": 118.66}, "sites": [["Mg", "4i", 0.0028, 0, 0.1739], ["Mg", "4i", 0.1945, 0, 0.605], ["Co", "4i", 0.2734, 0, 0.1287], ["Si", "4i", 0.3555, 0, 0.9387], ["Si", "4i", 0.4966, 0, 0.6258]]}}, "values": {"formation_energy_eV_per_atom": -0.239, "energy_above_hull_meV_per_atom": 75, "cohesive_energy_eV_per_atom": 3.74, "band_gap_eV": 0.0, "states_at_fermi_level_per_eV_per_atom": 0.31, "unenhanced_sommerfeld_coefficient_mJ_per_K2_per_mol_of_atoms": 0.74, "density_g_per_cm3": 3.5, "volume_Å3_per_atom": 15.53, "magnetic_order": "none", "dimensions_of_bonding": 3, "is_polar": false, "nearest_neighbours_Å": {"Co–Si": 2.24, "Mg–Si": 2.72}, "neighbours": {"Mg1": "7 Si at 2.72 to 3.08 Å, 4 Co (1 at 2.77 and 3 at 2.84 Å) and 3 Mg (1 at 3.20 and 2 at 3.30 Å)", "Mg2": "6 Si (1 at 2.72, 2 at 2.81 and 3 at 2.84 Å), 2 Co at 3.08 Å and 6 Mg at 3.26 to 3.40 Å", "Co": "4 Si (1 at 2.24, 2 at 2.25 and 1 at 2.29 Å), 6 Mg (1 at 2.77, 3 at 2.84 and 2 at 3.08 Å) and 2 Co at 2.95 Å", "Si1": "3 Co (1 at 2.24 and 2 at 2.25 Å), 1 Si at 2.45 Å and 6 Mg at 2.72 to 3.08 Å", "Si2": "1 Co at 2.29 Å, 1 Si at 2.38 Å (Co–Si–Si 121°) and 7 Mg (2 at 2.72, 2 at 2.81 and 3 at 2.84 Å)"}, "lowest_mixture_of_other_formulas": [{"formula": "Mg2Si", "space_group": "Fm-3m", "share_of_atoms": 0.6, "formation_energy_eV_per_atom": -0.204, "structure_is_from": "the Materials Project"}, {"formula": "CoSi", "space_group": "P2_13", "share_of_atoms": 0.4, "formation_energy_eV_per_atom": -0.479, "structure_is_from": "the Materials Project"}], "energy_above_that_mixture_meV_per_atom": 75}, "notes_on_the_results": {"notes": ["No lower state came from starting with parallel or opposed spins."]}, "run_times": {"relaxation_and_ground_state": ["The learned potential PET-OMat, first guess at the structure, which DFT may not use (10 atoms): 9 s on 4 vCPUs (AMD EPYC).", "r²SCAN single point, 4 runs (10 atoms): from 8 s to 13 s (both of those: 240 k-points, light settings) on 4 vCPUs (AMD EPYC), summing to 42 s.", "r²SCAN single point, 9 runs: from 6 s (10 atoms, 240 k-points, spin-polarised, light settings) to 14 s (20 atoms, 120 k-points, spin-polarised, light settings) on 16 vCPUs (AMD EPYC), summing to 93 s.", "r²SCAN relaxation (10 atoms, 288 k-points, 5 steps): 11 s on 16 vCPUs (AMD EPYC).", "r²SCAN single point with band energies (10 atoms, 300 k-points, bands at 432 k-points): 12 s on 16 vCPUs (AMD EPYC).", "Together these used 34 vCPU-minutes."]}}